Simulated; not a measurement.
{"formula": "FeRhPt4", "space_group": "P-1", "property": "relaxed structure and formation energy", "method": {"name": "r²SCAN", "program": "our DFT code", "known_error": "On magnetic metals in our tests, it missed measured formation enthalpies by 0.08 eV per atom and volumes by 2% on average. Its competing phases and elements may have used any of our builds. Put on one zero, their energies agreed within 0.13 meV per atom in nine of ten, but about one magnetic run in fifty ended in another state."}, "notes": ["A learned potential took the relaxation's first steps, and DFT finished it. No distortion of lower symmetry was looked for, except any that an order of spins or orbitals brings, so the crystal may be unstable against one.", "The values with spin–orbit coupling rest on a further run, with no atom moved and the spins started along c. All the others leave it out. In our tests on six compounds, our DFT code and VASP differed by 0.01 eV per atom on average in the coupling's effect on the formation energy.", "The hull is built from a list of measured and predicted phases of these elements, in the same method. Most of those were relaxed by a learned potential and then loosely by DFT, which in a few left the potential's cell as it was.", "In our tests the cohesive energies of 22 transition metals missed by 0.4 eV per atom on average, and a compound carries its elements' errors in proportion.", "The states at the Fermi level are averaged over about 0.1 eV.", "A label such as Pt1 counts that element's sites, in the structure's order.", "The formation energy is relative to ferromagnetic bcc Fe, fcc Rh and fcc Pt.", "Our list of phases has no other structure of this formula, so none was compared.", "r²SCAN puts the magnetic metals Cr, Fe and Co too low in energy beside many of their compounds, so one that has been made can seem unstable, most of all where that element is among its competing phases. In our tests, the formation energies of CoSb, Co₂P, Zr₂Co, HfCo₂, FeGe, FeSi and Cr₃Si lay about 0.1 to 0.2 eV per atom above measured ones, but those of Pt's alloys with Cr or Fe (CrPt₃, FePt, FePt₃ and Fe₃Pt) lay about as far below.", "The magnetic orders were compared without spin–orbit coupling, which is strong on Rh, and can change which is lowest.", "r²SCAN can give a metal moments that are too large, or that the real one lacks, and can choose the wrong order."], "values": {"formation_energy_eV_per_atom": -0.147, "energy_above_hull_meV_per_atom": 66, "cohesive_energy_eV_per_atom": 5.62, "band_gap_eV": 0.0, "states_at_fermi_level_per_eV_per_atom": 0.81, "unenhanced_sommerfeld_coefficient_mJ_per_K2_per_mol_of_atoms": 1.92, "density_g_per_cm3": 17.61, "volume_Å3_per_atom": 14.76, "magnetic_order": "ferromagnetic", "kind_of_order_is_decided_in_this_method": true, "net_moment_μB_per_formula_unit": 6.3, "formation_energy_with_spin_orbit_eV_per_atom": -0.136, "band_gap_with_spin_orbit_eV": 0.0, "states_at_fermi_level_with_spin_orbit_per_eV_per_atom": 0.87, "dimensions_of_bonding": 3, "is_polar": false, "nearest_neighbours_Å": {"Fe–Rh": 2.65, "Fe–Pt": 2.67, "Pt–Pt": 2.7}, "neighbours": {"Fe": "1 Rh at 2.65 Å, 10 Pt at 2.67 to 2.79 Å and 1 Fe at 2.90 Å [anticuboctahedron]", "Rh": "1 Fe at 2.65 Å, 10 Pt at 2.71 to 2.83 Å and 1 Rh at 2.73 Å [anticuboctahedron]", "Pt1": "7 Pt at 2.70 to 2.82 Å, 3 Rh (1 at 2.71, 1 at 2.78 and 1 at 2.79 Å) and 2 Fe at 2.71 and 2.77 Å [anticuboctahedron]", "Pt2": "6 Pt at 2.70 to 2.78 Å, 2 Rh at 2.71 and 2.73 Å and 4 Fe at 2.72 to 2.79 Å [anticuboctahedron]", "Pt3": "2 Fe at 2.68 and 2.72 Å, 7 Pt at 2.73 to 2.82 Å and 3 Rh (1 at 2.74, 1 at 2.79 and 1 at 2.80 Å) [anticuboctahedron]", "Pt4": "2 Fe at 2.67 and 2.73 Å, 8 Pt at 2.70 to 2.82 Å and 2 Rh at 2.81 and 2.83 Å [anticuboctahedron]"}, "lowest_mixture_of_other_formulas": [{"formula": "FePt3", "space_group": "Pm-3m", "share_of_atoms": 0.444, "formation_energy_eV_per_atom": -0.297, "structure_is_from": "the Materials Project"}, {"formula": "FePt5", "space_group": "Cmmm", "share_of_atoms": 0.333, "formation_energy_eV_per_atom": -0.225, "structure_is_from": "OQMD"}, {"formula": "Rh3Pt", "space_group": "I4/mmm", "share_of_atoms": 0.222, "formation_energy_eV_per_atom": -0.023, "structure_is_from": "the Materials Project"}], "energy_above_that_mixture_meV_per_atom": 66}, "structure": {"cell": {"a": 5.301, "b": 5.503, "c": 7.049, "alpha": 67.41, "beta": 70.19, "gamma": 75.97}, "sites": [["Fe", "2i", 0.2268, 0.2953, 0.0347], ["Rh", "2i", 0.102, 0.0257, 0.6437], ["Pt", "2i", 0.1111, 0.5316, 0.6433], ["Pt", "2i", 0.2147, 0.8008, 0.0259], ["Pt", "2i", 0.4467, 0.8646, 0.3], ["Pt", "2i", 0.446, 0.3654, 0.2973]], "relaxed_in": "r²SCAN", "before_relaxation": {"source": "a calculated one from the Alexandria database", "space_group": "P-1", "cell": {"a": 5.339, "b": 5.518, "c": 7.102, "alpha": 67.56, "beta": 70.21, "gamma": 76}, "sites": [["Fe", "2i", 0.2225, 0.3011, 0.03], ["Rh", "2i", 0.1029, 0.0254, 0.6445], ["Pt", "2i", 0.1122, 0.5286, 0.6452], ["Pt", "2i", 0.2187, 0.8032, 0.0257], ["Pt", "2i", 0.4435, 0.8645, 0.3023], ["Pt", "2i", 0.4441, 0.3653, 0.296]]}}, "run_times": {"relaxation_and_ground_state": ["The learned potential PET-OMat, first guess at the structure, which DFT may not use (12 atoms): 7 s on 4 vCPUs (AMD EPYC).", "Our DFT code, r²SCAN single point (12 atoms, 60 k-points, spin-polarised): 53 s on 4 vCPUs (Intel Xeon).", "Our DFT code, r²SCAN single point, 29 runs: from 11 s (12 atoms, 280 k-points, spin-polarised, light settings) to 3.7 min (48 atoms, 140 k-points, spin-polarised) on 16 vCPUs, summing to 28 min.", "Our DFT code, r²SCAN relaxation, 5 runs (spin-polarised): from 64 s (12 atoms, 245 k-points, 6 steps) to 2.8 min (12 atoms, 540 k-points, 5 steps) on 16 vCPUs (Intel Xeon), summing to 11 min.", "Our DFT code, r²SCAN single point with band energies, 2 runs (12 atoms, 540 k-points, spin-polarised): 70 s (bands at 324 k-points) and 72 s (bands at 325 k-points) on 16 vCPUs (Intel Xeon).", "Our DFT code, r²SCAN single point with density of states (12 atoms, 120 k-points, 960-point k-mesh for the density of states, spin-polarised): 44 s on 16 vCPUs (Intel Xeon).", "Our DFT code, r²SCAN+SOC single point with density of states (12 atoms, 120 k-points, 960-point k-mesh for the density of states): 3.4 min on 16 vCPUs (Intel Xeon).", "Together these used 12 vCPU-hours."]}}